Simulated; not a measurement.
{"formula": "Yb2AlSi2", "space_group": "P4/mbm", "property": "electric field gradients and quadrupole couplings", "method": {"name": "r²SCAN", "program": "dft", "known_error": "In our tests on 74 crystals, 83 quadrupole couplings of various elements lay typically 10% from the measured ones, and within 25% four times in five, though small ones can be far off."}, "notes": ["The gradients are for atoms at rest. Vzz is the tensor's principal value of largest size. A coupling is the size of eQVzz/h, for the isotope's tabulated quadrupole moment Q (Stone, IAEA, INDC(NDS)-0833, 2021).", "Spin–orbit coupling is left out, which can move the gradients at and beside Yb. In our tests it moved some heavy elements' by next to nothing, and Bi's in Bi₂Se₃ by over half.", "The remaining notes are on the crystal's structure and ground state.", "r²SCAN binds trivalent Yb too weakly, by about 0.6 eV for each Yb atom beyond its usual error, and divalent YbCl₂ by 0.4, in our tests against measurement. It also puts Yb's filled 4f levels too high, which narrows the gap of a compound of divalent Yb or closes it."], "caution": "Some of these results are doubtful; see the notes after them.", "structure": {"cell": {"a": 6.786, "c": 4.332}, "sites": [["Yb", "4g", 0.1756, 0.6756, 0], ["Al", "2b", 0, 0, 0.5], ["Si", "4h", 0.3766, 0.8766, 0.5]], "relaxed_in": "r²SCAN", "starting_structure": "a measured one from the Crystallography Open Database"}, "values": {"sites": {"Yb": {"Vzz_1e21_V_per_m2": null}, "Al": {"Vzz_1e21_V_per_m2": -1.14, "asymmetry": 0.0, "Vzz_axis": "along c", "isotope": "27Al", "quadrupole_coupling_size_MHz": 4.06, "highest_NQR_line_MHz": 1.22}, "Si": {"Vzz_1e21_V_per_m2": -3.95, "asymmetry": 0.07}}}, "ground_state": {"method": "r²SCAN", "program": "dft", "energy_above_hull_meV_per_atom": 0, "magnetic_order": "none"}, "notes_on_the_results": {"notes": ["In 10²¹ V/m², Vzz comes out as −7.35 (asymmetry 0.66) at Yb. That isn't given as a value, since the f shell may be partly filled, and this calculation can't be relied on for which of its orbitals are filled.", "By Löwdin's projections, Al's p orbital along the axis of Vzz holds 0.81 electrons, and the two across it 0.63 each on average. These counts move charge from anions to cations, so they compare only between sites with like neighbours, and to about 0.03 electron. In our tests an imbalance of under 0.2 electron followed the gradient poorly.", "At Si, a coarser mesh of k-points may change the gradient by up to a quarter, or by 0.04 × 10²¹ V/m² where it is small.", "The remaining notes are on the crystal's structure and ground state.", "Learned potentials relaxed some other structures of this formula and put them higher, and DFT didn't calculate them, so one may still be lower.", "Spin–orbit coupling takes the ground state's density of states at the Fermi level from 0.92 to 2.98 per eV per atom. So large a change may come from a sharp peak, and is then unreliable."]}, "run_times": {"this_property": ["r²SCAN single point with electric field gradients, 2 runs (10 atoms): 13 s (980 k-points) and 23 s (1,944 k-points) on 16 vCPUs (AMD EPYC).", "r²SCAN single point (10 atoms, 432 k-points): 34 s on 4 vCPUs (AMD EPYC).", "Together these used 12 vCPU-minutes."]}}